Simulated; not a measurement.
{"formula": "Th3Pt", "space_group": "Cmcm", "property": "plasma frequency and Fermi velocity", "method": {"name": "r²SCAN", "program": "The DFT code and BoltzTraP2 26.3.1", "known_error": "In our tests on 28 metals, its plasma frequencies missed the measured ones by 13% in the median and were mostly too high, most of all in the magnets Fe and FeSn, at 1.7 and 2.6 times the measured."}, "notes": ["BoltzTraP2 interpolated the bands from 7560 irreducible k-points. The sums over the Fermi surface are at 300 K, without spin–orbit coupling. The plasma frequency is Drude's, unscreened. All electrons are taken to have one mean free path λ, which isn't calculated. Correlations that make electrons heavier are left out."], "structure": {"cell": {"a": 3.769, "b": 11.984, "c": 10.227}, "sites": [["Th", "4c", 0, 0.0866, 0.25], ["Th", "8f", 0, 0.3647, 0.0499], ["Pt", "4c", 0, 0.7846, 0.25]], "relaxed_in": "r²SCAN", "starting_structure": "a calculated one from the Alexandria database"}, "values": {"plasma_frequency_eV": 3.82, "rms_fermi_velocity_1e5_m_per_s": 3.86, "resistivity_times_mean_free_path_1e-16_ohm_m2": 14.1, "lowest_plasma_frequency_eV": 3.5, "highest_plasma_frequency_eV": 4.21, "resistivity_times_mean_free_path_along_best_axis_1e-16_ohm_m2": 11.4, "resistivity_times_mean_free_path_along_worst_axis_1e-16_ohm_m2": 16.8}, "ground_state": {"method": "r²SCAN", "program": "dft", "energy_above_hull_meV_per_atom": 8, "magnetic_order": "none"}, "notes_on_the_results": {"notes": ["The plasma frequency is 4.21 eV along a, 3.72 along b and 3.50 along c, with a root mean square of 3.82. On their own k-mesh, these sums have 1.08 states per eV and atom at the Fermi level.", "The resistivity times λ is 11.4 × 10⁻¹⁶ Ω m² along a, 15.2 along b and 16.8 along c, with a harmonic mean of 14.1."]}, "run_times": {"this_property": ["r²SCAN single point with band energies (8 atoms, 192 k-points, bands at 66 k-points): 28 s on 4 vCPUs (Intel Xeon).", "r²SCAN single point with band energies, 15 runs (8 atoms, 192 k-points): from 15 s (bands at 320 k-points) to 2.4 min (bands at 1,512 k-points) on 16 vCPUs, summing to 13 min.", "BoltzTraP2, band interpolation and Boltzmann transport, 5 runs (8 atoms, 8 bands): from 3 s (66 irreducible k-points) to 71 s (2,702 irreducible k-points) on 4 vCPUs (AMD EPYC), summing to 98 s.", "BoltzTraP2, band interpolation and Boltzmann transport (8 atoms, 8 bands, 7,560 irreducible k-points): 2.9 min on 32 vCPUs (Intel Xeon).", "Together these used 5.1 vCPU-hours."]}}